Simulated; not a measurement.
{"formula": "Pd2RuTe2", "space_group": "Ibam", "property": "band gap", "method": {"name": "HSE06, without phonons or spin–orbit coupling, but for the values that name the coupling", "program": "dft", "known_error": "In our tests HSE06 closed several narrow gaps, of up to 0.3 eV, and an optical one of 0.75 eV. A zero can also be false where the real crystal has a lower symmetry."}, "notes": ["The calculation keeps the crystal's symmetry, so it could miss a gap that needs orbitals or charges to order, or atoms to pair."], "structure": {"cell": {"a": 6.346, "b": 11.032, "c": 5.571}, "sites": [["Pd", "8j", 0.1323, 0.394, 0], ["Ru", "4a", 0, 0, 0.25], ["Te", "8j", 0.2239, 0.1471, 0]], "relaxed_in": "r²SCAN", "starting_structure": "a calculated one from the Alexandria database"}, "values": {"band_gap_eV": 0.0, "band_gap_with_spin_orbit_eV": 0.0}, "ground_state": {"method": "r²SCAN", "program": "dft", "energy_above_hull_meV_per_atom": 84, "band_gap_eV": 0.0, "band_gap_with_spin_orbit_eV": 0.0, "magnetic_order": "none"}, "notes_on_the_results": {"notes": ["When HSE06 is made self-consistent with spin–orbit coupling, there is still no gap."]}, "run_times": {"this_property": ["HSE06 single point with band energies (10 atoms, 75 k-points, bands at 12 k-points): 55 s on 16 vCPUs (Intel Xeon).", "HSE06 single point (10 atoms, 75 k-points): 37 s on 16 vCPUs (Intel Xeon).", "r²SCAN+SOC single point with band energies (10 atoms, 144 k-points, with a search for the band edges over many further k-points): 36 s on 16 vCPUs (Intel Xeon).", "HSE06+SOC single point with band energies (10 atoms, 75 k-points, bands at 2 k-points): 7.3 min on 32 vCPUs (Intel Xeon).", "Together these used 4.5 vCPU-hours."]}}